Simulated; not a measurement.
{"material": "amorphous SiO₂/largely crystalline HfO₂ with an oxide layer of 75% B and 25% Lu", "family": "dipole layers between amorphous silica and largely crystalline hafnia", "design": {"dopant": "Lu", "codopant": "B", "share": 75}, "added_cations_1e14_per_cm2": {"B": 5.44, "Lu": 1.81}, "method": "Learned potentials made this structure. NEP89 quenched the two films, and PET-MAD relaxed them, and then, with every mass set to 25 u, melted the middle of the stack at 5000 K, held it at 3200 K for 4.5 ps, cooled it to 1400 K in 9 ps and then to 100 K, and relaxed it. r²SCAN at 500 eV (PAW, Γ point, dipole correction) then relaxed it for up to 12 steps, towards 0.12 eV/Å. Atoms tagged 0 stayed where the potentials put them, and those tagged 2 moved as one body. The undoped stacks' and crystalline oxides' values were calculated beforehand in the DFT code, with the same PAW files. A threshold shift is the vacuum step of a blank, which is the same stack with a layer of HfO₂, less this stack's.", "check_against_measurements": "This method missed its check: for six elements, differences between mean shifts were 0.32 V off, where 0.25 was allowed and predicting no change gives 0.44. That supports a large change's direction, and not its size. The other quantities are unchecked. No measured shift was compared for B. No measured shift was compared for Lu.", "limits": "There is no silicon channel, gate metal or fixed charge, and the layer was put at the interface by hand. The potentials have no explicit long-range electrostatics. PET-MAD's energies favour large dipoles more than r²SCAN's do, so it probably exaggerates differences between layers. The slab's free faces can set its gap. The melt's height is fixed by an assumed volume for each oxide, which the added thickness mostly repeats.", "note": "This is one small glass. Its step scatters from glass to glass by 0.6 to 1.2 V, depending on the layer, so only the mean of many is a prediction. A state's shares are as the DFT code divides it among the atoms, and another division would give other shares.", "zero_of_the_shifts": "The blank only adds HfO₂ to HfO₂, which should shift nothing, yet its vacuum step lies 0.26 ± 0.05 V from that of the stack with no layer, for an unknown cause. So the zero of these shifts is unsure by about that much, and those from the blank were mostly more negative than the measured ones. This layer's mean shift is negative from the blank and positive from the stack with no layer, so the calculation doesn't show which way it moves a threshold.", "threshold_shift_of_all_cells_V": {"mean": -0.133, "standard_error": 0.079, "cells": 128, "mean_from_the_stack_with_no_layer": 0.132}, "r2SCAN": {"vacuum_step_hafnia_less_silica_eV": -1.841, "slab_gap_eV": 4.015, "highest_filled_state_shares": {"Si": 0.01, "O": 0.91, "Hf": 0.0, "Lu": 0.04, "B": 0.03}, "lowest_empty_state_shares": {"Si": 0.0, "O": 0.39, "Hf": 0.61, "Lu": 0.0, "B": 0.0}, "threshold_shift_V": -0.241, "largest_force_left_eV_per_angstrom": 0.482, "dopants": {"B": {"effective_coordination_number": 2.98, "oxygen_bond_angstrom": 1.372, "share_of_its_oxygens_on_Si": 0.4, "share_of_its_oxygens_on_Hf": 0.33}, "Lu": {"effective_coordination_number": 4.55, "oxygen_bond_angstrom": 2.166, "share_of_its_oxygens_on_Si": 0.1, "share_of_its_oxygens_on_Hf": 0.8}}, "Si_O_Si_bridges": 44, "oxygens_on_one_Si": 8, "O_O_bonds": 0}, "structure_from_the_learned_potentials": {"cell_angstrom": [10.5, 10.5, 29.0], "elements": "Si Si Si O O Si O Si O O O O O Si O Si O Si O O O Si O O Si O O O O O Si Si Si O Si Si O Si O O O O Si O Si O O O O O Si Si O O O Si Si O O O Si O O Si O O O O O O O O Hf O O O Hf O O O O O O O O O O O Hf Hf O O O O Hf O Hf Hf Hf Hf Hf O O O O Hf O Hf O Hf Hf O O O O Hf O O Hf O Hf Hf Hf O O Hf Hf O Hf Hf O O O O Hf O O O O O O O O O Lu O O Lu O B B O O O O O O O B O O B B B", "tags": "10000010011110101010001000001111110011000001101000111111111011110110100012221221221222211111122111212121121212221121112221122111221221211122122111111111111111111111", "positions_angstrom": [[4.933, 8.58, 12.24], [4.351, 6.326, 8.984], [2.448, 8.462, 8.136], [2.838, 4.144, 6.296], [7.627, 9.33, 5.438], [5.653, 1.527, 7.885], [5.195, 0.692, 9.179], [7.677, 0.293, 6.132], [6.146, 0.677, 6.566], [6.734, 3.247, 13.975], [5.731, 7.162, 11.97], [3.964, 6.1, 10.546], [2.077, 9.602, 15.082], [7.079, 5.138, 6.238], [8.256, 10.056, 11.787], [1.261, 4.443, 6.545], [2.009, 4.537, 10.45], [0.442, 7.311, 6.486], [4.358, 9.233, 10.862], [1.574, 8.473, 6.752], [0.241, 3.421, 5.744], [9.214, 2.897, 6.061], [7.546, 5.113, 12.312], [8.537, 1.519, 5.401], [8.112, 7.9, 6.068], [5.745, 7.101, 8.826], [7.882, 7.853, 7.689], [10.353, 6.924, 7.937], [10.243, 3.396, 10.433], [10.461, 0.815, 11.632], [0.07, 7.551, 9.463], [9.454, 10.333, 10.792], [7.276, 6.621, 11.802], [10.49, 6.094, 10.206], [7.291, 6.694, 8.678], [4.309, 4.074, 6.974], [3.797, 8.587, 13.386], [7.643, 9.25, 13.008], [3.362, 9.729, 8.484], [4.557, 2.524, 7.286], [8.149, 4.062, 5.676], [8.451, 0.153, 7.55], [8.473, 1.536, 8.418], [9.77, 8.86, 10.103], [3.951, 10.434, 9.85], [7.405, 5.312, 7.83], [1.534, 8.236, 9.453], [3.285, 7.091, 8.05], [7.002, 2.208, 8.488], [9.685, 7.836, 5.634], [3.639, 9.256, 14.876], [8.097, 4.065, 13.482], [7.788, 6.682, 10.228], [3.888, 3.525, 11.715], [9.263, 3.047, 12.833], [10.433, 2.472, 11.798], [3.017, 2.142, 11.888], [8.953, 0.995, 9.808], [1.496, 2.584, 12.265], [4.376, 4.826, 8.408], [3.174, 4.985, 11.434], [6.069, 9.534, 12.862], [2.703, 5.685, 12.812], [0.595, 4.617, 9.747], [0.984, 4.418, 8.165], [3.074, 1.083, 10.625], [3.652, 1.306, 13.129], [9.368, 2.627, 7.658], [8.051, 7.667, 12.807], [7.318, 6.586, 5.503], [1.026, 5.926, 5.908], [5.529, 4.662, 6.048], [1.551, 9.812, 19.46], [4.003, 6.32, 21.776], [6.49, 1.074, 23.535], [4.003, 9.82, 21.778], [6.744, 2.917, 19.519], [6.533, 6.321, 21.578], [1.286, 6.316, 21.599], [5.367, 4.499, 19.829], [6.489, 4.572, 23.532], [3.691, 1.066, 23.596], [5.713, 1.056, 19.915], [8.93, 8.068, 23.599], [1.245, 4.567, 23.555], [6.49, 8.077, 23.528], [9.26, 2.813, 21.784], [2.968, 2.575, 17.723], [6.732, 9.613, 19.499], [4.056, 8.178, 17.998], [5.376, 8.004, 19.89], [0.236, 4.493, 19.979], [7.864, 7.829, 19.449], [6.532, 9.827, 21.574], [2.542, 6.317, 23.179], [10.297, 9.863, 14.851], [1.442, 6.404, 19.378], [9.303, 4.47, 18.501], [10.377, 1.065, 22.079], [9.754, 1.068, 17.76], [7.783, 9.818, 23.163], [2.682, 8.028, 19.601], [1.287, 9.818, 21.598], [8.398, 2.54, 18.451], [2.701, 4.695, 19.231], [2.542, 2.816, 23.178], [5.13, 6.314, 17.928], [10.374, 4.565, 22.081], [7.952, 4.594, 20.018], [7.783, 6.318, 23.166], [2.542, 9.818, 23.179], [9.259, 9.816, 21.782], [0.176, 8.125, 19.948], [2.868, 1.155, 19.854], [6.534, 2.816, 21.576], [1.652, 2.854, 19.442], [0.991, 1.04, 16.055], [0.318, 3.091, 17.732], [7.782, 2.814, 23.165], [3.69, 8.067, 23.595], [5.121, 4.57, 22.059], [4.314, 4.401, 17.831], [6.618, 6.212, 19.429], [1.287, 2.812, 21.596], [4.005, 2.819, 21.78], [9.346, 8.226, 18.112], [4.212, 1.009, 18.359], [7.643, 5.406, 17.759], [5.12, 8.071, 22.057], [5.122, 1.07, 22.059], [2.938, 9.965, 17.95], [1.246, 8.069, 23.556], [8.929, 4.564, 23.596], [2.857, 4.856, 16.504], [10.376, 8.068, 22.081], [2.34, 6.945, 17.394], [0.287, 1.154, 19.738], [0.253, 9.71, 17.874], [1.246, 1.069, 23.556], [8.932, 1.064, 23.597], [4.632, 2.576, 14.91], [9.26, 6.317, 21.786], [3.689, 4.569, 23.594], [5.438, 9.819, 18.016], [7.275, 6.134, 15.845], [4.402, 0.235, 15.08], [8.299, 7.825, 16.559], [1.675, 3.049, 15.969], [8.0, 9.834, 14.436], [2.071, 5.434, 14.025], [2.418, 6.15, 16.261], [8.559, 4.938, 14.75], [5.469, 2.707, 17.96], [5.652, 4.512, 15.791], [8.803, 0.779, 16.079], [10.285, 6.286, 18.137], [1.462, 4.29, 14.342], [2.135, 6.483, 14.98], [4.293, 1.366, 14.331], [4.267, 8.284, 15.988], [8.4, 10.23, 18.65], [9.042, 10.344, 15.134], [5.716, 3.479, 14.893], [0.982, 10.347, 15.357]]}, "structure_after_r2SCAN": {"cell_angstrom": [10.5, 10.5, 29.0], "elements": "Si Si Si O O Si O Si O O O O O Si O Si O Si O O O Si O O Si O O O O O Si Si Si O Si Si O Si O O O O Si O Si O O O O O Si Si O O O Si Si O O O Si O O Si O O O O O O O O Hf O O O Hf O O O O O O O O O O O Hf Hf O O O O Hf O Hf Hf Hf Hf Hf O O O O Hf O Hf O Hf Hf O O O O Hf O O Hf O Hf Hf Hf O O Hf Hf O Hf Hf O O O O Hf O O O O O O O O O Lu O O Lu O B B O O O O O O O B O O B B B", "tags": "10000010011110101010001000001111110011000001101000111111111011110110100012221221221222211111122111212121121212221121112221122111221221211122122111111111111111111111", "positions_angstrom": [[5.308, 8.393, 12.111], [4.351, 6.326, 8.984], [2.448, 8.462, 8.136], [2.838, 4.144, 6.296], [7.627, 9.33, 5.438], [5.653, 1.527, 7.885], [5.294, 0.6, 9.136], [7.677, 0.293, 6.132], [6.146, 0.677, 6.566], [7.136, 2.983, 13.731], [6.031, 6.939, 11.884], [4.04, 6.088, 10.563], [2.629, 9.131, 15.118], [7.079, 5.138, 6.238], [8.798, 10.037, 12.03], [1.261, 4.443, 6.545], [2.139, 4.49, 10.408], [0.442, 7.311, 6.486], [4.664, 9.087, 10.776], [1.574, 8.473, 6.752], [0.241, 3.421, 5.744], [9.214, 2.897, 6.061], [7.867, 4.905, 12.09], [8.537, 1.519, 5.401], [8.112, 7.9, 6.068], [5.745, 7.101, 8.826], [7.882, 7.853, 7.689], [10.353, 6.924, 7.937], [10.405, 3.336, 10.331], [10.832, 0.74, 11.168], [0.098, 7.517, 9.45], [9.596, 10.299, 10.683], [7.578, 6.445, 11.708], [10.61, 6.076, 10.226], [7.291, 6.694, 8.678], [4.309, 4.074, 6.974], [4.201, 8.351, 13.268], [8.059, 9.042, 13.014], [3.362, 9.729, 8.484], [4.557, 2.524, 7.286], [8.149, 4.062, 5.676], [8.451, 0.153, 7.55], [8.473, 1.536, 8.418], [9.742, 8.822, 9.979], [4.11, 10.296, 9.837], [7.405, 5.312, 7.83], [1.548, 8.233, 9.458], [3.285, 7.091, 8.05], [7.002, 2.208, 8.488], [9.685, 7.836, 5.634], [4.191, 8.921, 14.792], [8.452, 3.859, 13.239], [7.968, 6.634, 10.129], [4.067, 3.424, 11.627], [9.541, 2.774, 12.652], [10.7, 2.328, 11.59], [3.228, 2.034, 11.876], [8.803, 0.941, 9.857], [1.706, 2.477, 12.182], [4.376, 4.826, 8.408], [3.317, 4.886, 11.396], [6.491, 9.319, 12.724], [2.87, 5.503, 12.811], [0.709, 4.615, 9.74], [0.984, 4.418, 8.165], [3.298, 0.914, 10.698], [3.799, 1.256, 13.208], [9.368, 2.627, 7.658], [8.404, 7.47, 12.679], [7.318, 6.586, 5.503], [1.026, 5.926, 5.908], [5.529, 4.662, 6.048], [2.61, 9.432, 19.273], [5.152, 5.916, 21.598], [7.639, 0.67, 23.357], [5.152, 9.416, 21.6], [7.813, 2.541, 19.331], [7.681, 5.917, 21.4], [2.434, 5.912, 21.421], [6.454, 4.142, 19.635], [7.638, 4.168, 23.354], [4.84, 0.662, 23.418], [6.817, 0.658, 19.728], [10.079, 7.664, 23.42], [2.394, 4.163, 23.377], [7.639, 7.673, 23.35], [10.408, 2.409, 21.606], [4.013, 2.178, 17.578], [7.81, 9.206, 19.32], [5.092, 7.813, 17.827], [6.477, 7.587, 19.71], [1.331, 4.095, 19.813], [8.968, 7.416, 19.322], [7.681, 9.423, 21.396], [3.691, 5.914, 23.001], [10.849, 9.516, 14.697], [2.527, 6.017, 19.239], [10.39, 4.072, 18.347], [11.526, 0.661, 21.9], [10.753, 0.674, 17.573], [8.932, 9.414, 22.985], [3.79, 7.666, 19.454], [2.436, 9.414, 21.42], [9.467, 2.153, 18.312], [3.774, 4.307, 19.084], [3.69, 2.412, 23.0], [6.246, 5.979, 17.659], [11.523, 4.161, 21.903], [9.048, 4.213, 19.85], [8.932, 5.914, 22.987], [3.69, 9.414, 23.001], [10.408, 9.412, 21.604], [1.283, 7.734, 19.775], [3.964, 0.76, 19.7], [7.683, 2.412, 21.398], [2.719, 2.454, 19.264], [1.626, 0.686, 15.863], [1.378, 2.689, 17.591], [8.931, 2.411, 22.986], [4.839, 7.664, 23.417], [6.27, 4.166, 21.881], [5.331, 4.027, 17.659], [7.722, 5.824, 19.252], [2.436, 2.408, 21.418], [5.154, 2.415, 21.602], [10.42, 7.814, 17.964], [5.286, 0.623, 18.201], [8.689, 4.947, 17.57], [6.269, 7.667, 21.879], [6.271, 0.666, 21.88], [3.985, 9.602, 17.776], [2.395, 7.665, 23.378], [10.078, 4.161, 23.418], [3.787, 4.466, 16.354], [11.524, 7.664, 21.903], [3.399, 6.532, 17.339], [1.37, 0.753, 19.564], [1.297, 9.318, 17.689], [2.395, 0.665, 23.378], [10.081, 0.66, 23.419], [5.161, 2.291, 14.844], [10.409, 5.913, 21.608], [4.838, 4.165, 23.416], [6.498, 9.414, 17.83], [7.974, 5.896, 15.842], [4.871, -0.042, 14.877], [9.244, 7.456, 16.495], [2.717, 2.587, 15.787], [8.457, 9.416, 14.514], [2.475, 5.149, 14.078], [3.27, 5.734, 16.216], [8.979, 4.768, 14.438], [6.508, 2.336, 17.798], [6.358, 4.137, 15.706], [9.46, 0.33, 16.112], [11.354, 5.888, 17.993], [1.999, 3.95, 14.436], [2.675, 6.132, 15.062], [4.7, 1.125, 14.224], [5.059, 7.987, 15.782], [9.506, 9.805, 18.578], [9.588, 9.933, 15.116], [6.266, 3.173, 14.761], [1.549, 9.948, 15.23]]}, "run_times": ["melt and quench of 2 cells with the learned potential PET-MAD, 64 runs (164 atoms): 1,990 to 3,538 s each on 4 vCPUs (AMD EPYC, Intel Xeon).", "r²SCAN relaxation, 128 runs (164 atoms): 103 to 1,039 s each on 16 vCPUs (AMD EPYC, Intel Xeon).", "HSE06 single point, 4 runs (164 atoms): 439 to 869 s each on 16 vCPUs (AMD EPYC, Intel Xeon)."]}